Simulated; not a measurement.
{"formula": "SrRuO4", "space_group": "I4_1/amd", "property": "infrared spectrum", "method": {"name": "r²SCAN, from the harmonic vibrations at Γ and the Born charges, with those charges from Berry phases, and with the electronic permittivity in HSE06", "program": "dft", "known_error": "In our tests of r²SCAN on 200 measured infrared and Raman lines of 41 crystals, half of the frequencies were within 1.6% and nine in ten within 7%, soft ones worst, but no intensity was compared with a measurement; none of those tests was on a magnet."}, "notes": ["In our tests HSE06's electronic permittivity was 5% below the measured one in MnO, and 7 to 25% below PBEsol+U's in four oxides.", "By symmetry, the optical modes are 2A1g + 4B1g + B2g + 5Eg, seen in Raman spectra alone; 3A2u + 4Eu, seen in infrared spectra alone; and A1u + A2g + B1u + 2B2u, seen in neither.", "Only a few kinds of bond are examined in naming a mode's motion, so it may also stretch others.", "The lines are at their harmonic, transverse frequencies. Stability away from Γ wasn't calculated. Intensities are areas, averaged over directions and for a mole of the formula as it's written. A relative one has the largest as 100, and is null where symmetry forbids the line. Brackets give the direction of the field that is absorbed. Only the main shares of the kinetic energy are given.", "The remaining notes are on the crystal's structure and ground state.", "r²SCAN can choose the wrong magnetic order, or give one to a crystal that really has none."], "caution": "The crystal's structure or ground state is in some doubt; see the notes after the results.", "structure": {"origin_choice": 2, "cell": {"a": 7.677, "c": 6.76}, "sites": [["Sr", "4a", 0, 0.75, 0.125], ["Ru", "4b", 0, 0.25, 0.375], ["O", "16h", 0, 0.0707, 0.2106]], "relaxed_in": "r²SCAN", "starting_structure": "a calculated one from the Alexandria database"}, "values": {"infrared_active_lines": 7, "strongest_line_cm-1": 775, "its_intensity_km_per_mol": 1477, "total_intensity_km_per_mol": 3186, "highest_polar_longitudinal_frequency_cm-1": 874, "lines": [{"frequency_cm-1": 49, "symmetry": "B1u", "relative_intensity": null, "raman_active": false, "kinetic_energy": "O 100%", "motion": "turns RuO₄ groups"}, {"frequency_cm-1": 74, "symmetry": "Eg", "relative_intensity": null, "raman_active": true, "kinetic_energy": "Ru 51%, O 32%, Sr 18%", "motion": "shifts RuO₄ groups"}, {"frequency_cm-1": 97, "symmetry": "B1g", "relative_intensity": null, "raman_active": true, "kinetic_energy": "Sr 42%, Ru 42%, O 16%", "motion": "shifts RuO₄ groups"}, {"frequency_cm-1": 117, "symmetry": "Eg", "relative_intensity": null, "raman_active": true, "kinetic_energy": "O 56%, Sr 44%"}, {"frequency_cm-1": 127, "symmetry": "A2g", "relative_intensity": null, "raman_active": false, "kinetic_energy": "O 100%", "motion": "turns RuO₄ groups"}, {"frequency_cm-1": 133, "symmetry": "Eu (⊥ c)", "relative_intensity": 8, "raman_active": false, "kinetic_energy": "Sr 51%, O 25%, Ru 24%"}, {"frequency_cm-1": 155, "symmetry": "A2u (∥ c)", "relative_intensity": 29, "raman_active": false, "kinetic_energy": "Sr 51%, O 46%"}, {"frequency_cm-1": 169, "symmetry": "B1g", "relative_intensity": null, "raman_active": true, "kinetic_energy": "Sr 58%, Ru 24%, O 18%"}, {"frequency_cm-1": 174, "symmetry": "Eg", "relative_intensity": null, "raman_active": true, "kinetic_energy": "Sr 38%, O 37%, Ru 24%"}, {"frequency_cm-1": 204, "symmetry": "Eu (⊥ c)", "relative_intensity": 6, "raman_active": false, "kinetic_energy": "O 79%, Ru 21%", "motion": "bends RuO₄ groups"}, {"frequency_cm-1": 210, "symmetry": "Eu (⊥ c)", "relative_intensity": 12, "raman_active": false, "kinetic_energy": "O 86%", "motion": "turns RuO₄ groups"}, {"frequency_cm-1": 216, "symmetry": "B2g", "relative_intensity": null, "raman_active": true, "kinetic_energy": "O 100%", "motion": "bends RuO₄ groups"}, {"frequency_cm-1": 245, "symmetry": "A2u (∥ c)", "relative_intensity": 3, "raman_active": false, "kinetic_energy": "O 46%, Ru 40%", "motion": "bends RuO₄ groups"}, {"frequency_cm-1": 268, "symmetry": "A1u", "relative_intensity": null, "raman_active": false, "kinetic_energy": "O 100%", "motion": "bends RuO₄ groups"}, {"frequency_cm-1": 274, "symmetry": "Eg", "relative_intensity": null, "raman_active": true, "kinetic_energy": "O 90%", "motion": "bends RuO₄ groups"}, {"frequency_cm-1": 277, "symmetry": "B1g", "relative_intensity": null, "raman_active": true, "kinetic_energy": "O 81%, Ru 19%", "motion": "bends RuO₄ groups"}, {"frequency_cm-1": 304, "symmetry": "A1g", "relative_intensity": null, "raman_active": true, "kinetic_energy": "O 100%", "motion": "bends RuO₄ groups"}, {"frequency_cm-1": 350, "symmetry": "B2u", "relative_intensity": null, "raman_active": false, "kinetic_energy": "O 100%", "motion": "bends RuO₄ groups"}, {"frequency_cm-1": 775, "symmetry": "Eu (⊥ c)", "relative_intensity": 100, "raman_active": false, "kinetic_energy": "O 85%, Ru 15%", "motion": "stretches Ru–O antisymmetrically"}, {"frequency_cm-1": 790, "symmetry": "B1g", "relative_intensity": null, "raman_active": true, "kinetic_energy": "O 85%, Ru 15%", "motion": "stretches Ru–O antisymmetrically"}, {"frequency_cm-1": 792, "symmetry": "Eg", "relative_intensity": null, "raman_active": true, "kinetic_energy": "O 85%", "motion": "stretches Ru–O antisymmetrically"}, {"frequency_cm-1": 794, "symmetry": "A2u (∥ c)", "relative_intensity": 58, "raman_active": false, "kinetic_energy": "O 83%, Ru 17%", "motion": "stretches Ru–O antisymmetrically"}, {"frequency_cm-1": 855, "symmetry": "B2u", "relative_intensity": null, "raman_active": false, "kinetic_energy": "O 100%", "motion": "stretches Ru–O symmetrically"}, {"frequency_cm-1": 876, "symmetry": "A1g", "relative_intensity": null, "raman_active": true, "kinetic_energy": "O 100%", "motion": "stretches Ru–O symmetrically"}]}, "ground_state": {"method": "r²SCAN", "program": "dft", "energy_above_hull_meV_per_atom": 28, "magnetic_order": "antiferromagnetic"}, "notes_on_the_results": {"notes": ["The Born charges, as means over directions and each element's atoms, are 2.95 for Sr, 3.42 for Ru and −1.59 for O. A line's dipole needn't follow from the mean Born charges, since their principal values run from −2.95 to −0.73 for O.", "The remaining notes are on the crystal's structure and ground state.", "The crystal lies 28 meV per atom above another structure of this formula, one from our own calculations in space group I4_1/a.", "Without a U, the gap in r²SCAN of a compound with moments on an open d shell can be several times too narrow.", "The ground state leaves out spin–orbit coupling, which is strong on Ru, and can change or remove the moments, and with them the order and any gap."]}, "run_times": {"this_property": ["r²SCAN finite-difference Γ-point phonons with their ground state (12 atoms, 5×5×5 k-mesh, spin-polarised): 6.0 min on 16 vCPUs (AMD EPYC).", "r²SCAN single point with Berry-phase polarisation (12 atoms, 6×6×6 k-mesh, spin-polarised): 77 s on 4 vCPUs (AMD EPYC).", "r²SCAN single point with Berry-phase polarisation, 8 runs (12 atoms, 6×6×6 k-mesh, spin-polarised): 36 to 84 s each on 16 vCPUs (AMD EPYC), summing to 8.4 min.", "HSE06 single point (12 atoms, 45 k-points, spin-polarised): 42 s on 16 vCPUs (AMD EPYC).", "HSE06 DFPT permittivity and Born charges with their ground state (12 atoms, 45 k-points, spin-polarised): 11 min on 32 vCPUs (AMD EPYC).", "Together these used 10 vCPU-hours."]}}